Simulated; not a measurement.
{"formula": "Pd4CuSn", "space_group": "C2/m", "property": "orbital make-up of the electronic states", "method": {"name": "r²SCAN, with Löwdin's projections of the states", "program": "our DFT code", "known_error": "In our tests on 61 crystals, our DFT code and VASP agreed within 0.05 eV on a centre and 1 point on a share nine times in ten, but another choice of orbitals often changes a share by 10 to 60% of itself, and typically moves a centre by 0.1 eV, or by 0.3 for an early metal's d and 0.7 for a metal's p."}, "notes": ["Our DFT code projects the states on free atoms' orbitals, made orthogonal by Löwdin's method, and our own script averages over energy, so counts and shares are approximate.", "A shell's centre is the mean energy of the middle 80% of its filled states, over all its element's atoms, and its marks are the means around their 10% and 90% points. Its count includes its share of the bonds, so a formally empty shell has one too.", "Energies are from the Fermi level, and states are counted down to −12 eV, or −17 for Sn 5s and Sn 5p. A shell may have gaps between its marks, so its centre is a mean and needn't be a level. Weight in a distant band can pull a mark far out, and the centre too.", "Densities of states are of both spins, and are converged to about 5%, except beside narrow peaks and in dips. Those at the Fermi level are averaged over about 0.1 eV, so beside a steep edge they take in its tail.", "The rest of the states lies in shells that aren't named, such as most elements' outer s, or in no orbital, as between the atoms. Most metals' empty p shells aren't projected on, so their neighbours' counts and shares take in part of that weight.", "These states are calculated without spin–orbit coupling, which would split Sn 5p."], "values": {"filled_shells": {"Pd 4d": {"electrons_per_atom": 9.4, "centre_eV": -2.78, "lower_mark_eV": -4.7, "upper_mark_eV": -1.0}, "Cu 3d": {"electrons_per_atom": 9.8, "centre_eV": -2.35, "lower_mark_eV": -3.8, "upper_mark_eV": -1.2}, "Sn 5s": {"electrons_per_atom": 1.3, "centre_eV": -8.43, "lower_mark_eV": -9.6, "upper_mark_eV": -2.5}, "Sn 5p": {"electrons_per_atom": 2.6, "centre_eV": -4.22, "lower_mark_eV": -6.0, "upper_mark_eV": -1.0}}, "states_at_the_fermi_level_per_eV_per_atom": 0.39, "mean_states_per_eV_per_atom_in_ranges_from_the_fermi_level": {"−1.5 to 0 eV": 1.2, "−0.3 to 0 eV": 0.41, "0 to 0.3 eV": 0.36, "0 to 1.5 eV": 0.32}, "shares_at_the_fermi_level_percent": {"Pd 4d": 53, "Sn 5p": 16, "Cu 3d": 7, "Sn 5s": 5, "the rest": 20}, "states_at_the_fermi_level_per_eV_per_atom_of_its_element": {"Pd 4d": 0.31, "Cu 3d": 0.16, "Sn 5s": 0.11, "Sn 5p": 0.37}}, "structure": {"cell": {"a": 4.627, "b": 8.808, "c": 4.602, "beta": 103.26}, "sites": [["Pd", "4g", 0, 0.338, 0], ["Pd", "4h", 0, 0.1592, 0.5], ["Cu", "2a", 0, 0, 0], ["Sn", "2d", 0, 0.5, 0.5]], "relaxed_in": "r²SCAN", "starting_structure": "a calculated one from the Alexandria database"}, "ground_state": {"method": "r²SCAN", "program": "our DFT code", "energy_above_hull_meV_per_atom": 45, "magnetic_order": "none"}, "notes_on_the_results": {"notes": ["Within 1.5 eV of the Fermi level the density of states, per eV and atom and averaged over about 0.1 eV, is highest (1.94) at −0.95 eV. Within 1.5 eV of the Fermi level it is lowest (0.30) at the upper end of that range."]}, "run_times": {"this_property": ["Our DFT code, r²SCAN single point with density of states (6 atoms, 648 k-points, 3,840-point k-mesh for the density of states): 30 s on 16 vCPUs (AMD EPYC)."]}}